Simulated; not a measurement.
{"formula": "In2TeO6", "space_group": "Pnnm", "property": "band gap", "method": {"name": "HSE06, without phonons or spin–orbit coupling, but for the values that name the coupling", "program": "dft", "known_error": "In our tests on 31 oxides and halides of Zn, Cd, Ga, In, Ge, Sn or Sb, HSE06's gap was nearly always narrower than the measured one, by 0.55 eV on average."}, "notes": ["The change that spin–orbit coupling makes to the gap is from HSE06 made self-consistent with it."], "structure": {"cell": {"a": 5.071, "b": 5.405, "c": 8.764}, "sites": [["In", "4e", 0, 0, 0.1959], ["Te", "2c", 0, 0.5, 0], ["O", "4g", 0.1925, 0.1966, 0], ["O", "8h", 0.2143, 0.653, 0.1576]], "relaxed_in": "r²SCAN", "starting_structure": "a calculated one from the Alexandria database"}, "values": {"band_gap_eV": 3.4, "gap_type": "direct", "valence_top_at": "Γ", "conduction_bottom_at": "Γ", "least_direct_gap_eV": 3.4, "band_gap_with_spin_orbit_eV": 3.41, "least_direct_gap_with_spin_orbit_eV": 3.41}, "ground_state": {"method": "r²SCAN", "program": "dft", "energy_above_hull_meV_per_atom": 40, "band_gap_eV": 2.36, "band_gap_with_spin_orbit_eV": 2.36, "magnetic_order": "none"}, "notes_on_the_results": {"notes": ["The remaining notes are on the crystal's structure and ground state.", "The crystal lies 40 meV per atom above another structure of this formula, one from the Materials Project in space group P321."]}, "run_times": {"this_property": ["HSE06 single point with band energies (18 atoms, 54 k-points, bands at 6 k-points): 26 s on 16 vCPUs (AMD EPYC).", "HSE06 single point (18 atoms, 18 k-points): 9 s on 16 vCPUs (AMD EPYC).", "HSE06+SOC single point (18 atoms, 18 k-points): 40 s on 16 vCPUs (AMD EPYC).", "Together these used 20 vCPU-minutes."]}}